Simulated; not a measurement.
{"formula": "CaCo2Si4O12", "space_group": "C2", "property": "orbital make-up of the electronic states", "method": {"name": "r²SCAN+U (U = 2.3 eV on Co), with Löwdin's projections of the states", "program": "our DFT code", "known_error": "In our tests on eleven compounds of Cr to Ni, VASP's U, which acts on other orbitals than our DFT code's, gave the d states 1 to 9 points more of the valence edge, in one made the lowest empty state another band's, and moved the d states' centre up by up to 0.4 eV and the anion's p down by up to 0.6 in the five where those were compared, while another choice of orbitals often changes a share by 10 to 60% of itself."}, "notes": ["Our DFT code projects the states on free atoms' orbitals, made orthogonal by Löwdin's method, and our own script averages over energy, so counts and shares are approximate.", "A shell's centre is the mean energy of the middle 80% of its filled states, over all its element's atoms, and its marks are the means around their 10% and 90% points. Its count includes its share of the bonds, so a formally empty shell has one too.", "What a shell has below the lowest energy that is counted, as in the 2s bands of N, O and F, is left out, so its count can be short.", "Energies are from the valence-band top, and states are counted down to −12 eV. A shell may have gaps between its marks, so its centre is a mean and needn't be a level. Weight in a distant band can pull a mark far out, and the centre too.", "The U lowers the filled states of the shell that it acts on and raises the empty ones, so these figures depend on its size.", "The shares of the highest filled and the lowest empty state are means over any states that are degenerate with them. Those within 0.3 eV can differ, since a flatter band nearby can outweigh that state.", "The rest of the states lies in shells that aren't named, such as most elements' outer s, or in no orbital, as between the atoms. Most metals' empty p shells aren't projected on, so their neighbours' counts and shares take in part of that weight.", "The empty d shell of Ca is projected on for the shares, and not for the counts.", "The d shell of Ca is wide enough to take in part of the neighbours' states, so its weight in the filled states can be too high.", "The remaining notes are on the crystal's structure and ground state.", "In our tests on oxides, the gap in r²SCAN with a U missed measured ones by 0.5 eV on average, and was about as often too wide as too narrow.", "r²SCAN+U can choose the wrong magnetic order, or give one to a crystal that really has none."], "caution": "The crystal's structure or ground state is in some doubt; see the notes after the results.", "structure": {"cell": {"a": 9.598, "b": 8.795, "c": 5.267, "beta": 107.02}, "sites": [["Ca", "2a", 0, -0.0012, 0], ["Co", "2a", 0, 0.4107, 0], ["Co", "2b", 0, 0.2102, 0.5], ["Si", "4c", 0.2087, 0.7095, 0.0182], ["Si", "4c", 0.2093, 0.889, 0.5254], ["O", "4c", 0.1135, 0.2172, 0.889], ["O", "4c", 0.1139, 0.3726, 0.3773], ["O", "4c", 0.1345, 0.0532, 0.4419], ["O", "4c", 0.1447, 0.8175, 0.7546], ["O", "4c", 0.15, 0.5402, 0.9626], ["O", "4c", 0.1495, 0.7948, 0.2434]], "relaxed_in": "r²SCAN+U (U = 2.3 eV on Co)", "starting_structure": "a calculated one from the Alexandria database"}, "values": {"filled_shells": {"Co 3d": {"electrons_per_atom": 6.7, "centre_eV": -4.67, "lower_mark_eV": -6.8, "upper_mark_eV": -1.0}, "Si 3p": {"electrons_per_atom": 0.9, "centre_eV": -4.75, "lower_mark_eV": -7.1, "upper_mark_eV": -1.8}, "O 2p": {"electrons_per_atom": 5.2, "centre_eV": -2.94, "lower_mark_eV": -6.4, "upper_mark_eV": -0.7}}, "shares_within_0.3_eV_of_the_valence_band_top_percent": {"O 2p": 77, "Co 3d": 20, "Si 3p": 1, "the rest": 2}, "shares_within_0.3_eV_of_the_conduction_band_bottom_percent": {"Co 3d": 82, "O 2p": 16, "Si 3p": 1, "the rest": 1}, "shares_of_the_highest_filled_state_percent": {"O 2p": 83, "Co 3d": 14, "Si 3p": 1, "the rest": 2}, "shares_of_the_lowest_empty_state_percent": {"Co 3d": 83, "O 2p": 14, "Si 3p": 1, "the rest": 2}}, "ground_state": {"method": "r²SCAN+U", "program": "our DFT code", "energy_above_hull_meV_per_atom": 73, "magnetic_order": "ferrimagnetic", "kind_of_order_is_decided_in_this_method": false}, "notes_on_the_results": {"notes": ["The remaining notes are on the crystal's structure and ground state.", "The electrons with a U may settle in several states, and this is the lowest that a search found in this cell."]}, "run_times": {"this_property": ["Our DFT code, r²SCAN+U single point with density of states, 2 runs (19 atoms, 80 k-points, 891-point k-mesh for the density of states, spin-polarised): 1.9 to 2.2 min each on 16 vCPUs (AMD EPYC).", "Of these, the runs added for the analysis of the shells (methods run: r²SCAN+U) used 35 vCPU-minutes.", "Of these, the runs added for the analysis of the band edges (methods run: r²SCAN+U) used 30 vCPU-minutes.", "A calculation may also rest on runs that weren't added for it."]}}